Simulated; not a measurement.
{"formula": "Mg2GaAl9", "space_group": "P4/mmm", "property": "optical response and colour of a metal", "method": {"name": "r²SCAN", "program": "dft", "known_error": "In our tests on 21 metals, its reflectance near 633 nm missed the measured one by 4 percentage points in the median, but by 19 to 28 in copper, TiN and AuAl₂, and in an earlier test by 38 in VN."}, "notes": ["The spectrum is that of independent particles, without local fields or spin–orbit coupling. The free electrons' damping isn't calculated, but taken as 0.1 eV. The transitions between bands are smeared by 0.1 eV, and their lifetimes, which would smooth peaks and dips, are left out.", "A reflectance is a flat surface's at normal incidence, and the colour is that of its mirror reflection in daylight. They and ε are means over polarisations. The film is free-standing and has that mean ε, and the sunlight is AM1.5G. The sphere is far smaller than the wavelength, and a value for a range is a mean over photon energy. The dip is the lowest clear local minimum from 390 to 750 nm, and its place is only rough.", "The lowest plasmon is taken as the first energy at which ε₁ rises through zero with an ε₂ under 2, or under 5 if that zero is sharp. The strongest peak of energy loss can lie far higher. Over 8 eV ε₁ often grazes zero, so the plasmon can be many eV wide, and another zero could have counted. Its energy hasn't been tested against measurement."], "structure": {"cell": {"a": 4.073, "c": 12.241}, "sites": [["Mg", "2g", 0, 0, 0.3322], ["Ga", "1a", 0, 0, 0], ["Al", "1c", 0.5, 0.5, 0], ["Al", "2e", 0, 0.5, 0.5], ["Al", "2h", 0.5, 0.5, 0.3307], ["Al", "4i", 0, 0.5, 0.163]], "relaxed_in": "r²SCAN", "starting_structure": "a calculated one from the Alexandria database"}, "values": {"unscreened_plasma_energy_of_free_electrons_eV": 9.31, "least_unscreened_plasma_energy_over_polarisations_eV": 8.61, "polarisation_of_plasmon_and_onset": "across c", "lowest_plasmon_eV": 14.93, "interband_onset_eV": null, "reflectance_percent": {"450 nm": 90, "550 nm": 89, "633 nm": 87, "650 nm": 85}, "permittivity_at_633_nm": {"ε1": -54, "ε2": 37}, "dip_in_reflectance": {"wavelength_nm": 720, "reflectance_percent": 80}, "interband_ε2": {"0.5 eV": 219, "0.75 eV": 105, "1 eV": 55, "1.25 eV": 36, "1.5 eV": 34, "2 eV": 32, "3 eV": 6.6, "5 eV": 1.3}, "plasmonic_quality_−ε1/ε2_at_633_nm": 1.5, "colour_CIELAB": {"L*": 95, "a*": -1, "b*": -1, "C*": 1}, "sunlight_absorbed_by_an_opaque_piece_percent": 11, "daylight_through_a_10_nm_film_percent": 8, "width_of_hyperbolic_range_eV": 0.0, "absorption_of_a_small_sphere_in_water_um2_per_um3": {"400 to 700 nm": 3.0, "700 to 1350 nm": 1.2}, "mean_interband_ε2_from_800_to_2500_nm": 76}, "ground_state": {"method": "r²SCAN", "program": "dft", "energy_above_hull_meV_per_atom": 68, "magnetic_order": "none"}, "notes_on_the_results": {"notes": ["The free electrons' plasma energy is 9.31 eV (9.6 across c and 8.6 along c). The plasmon is given for light polarised across c, where the crystal conducts best. With the transitions between bands, the lowest plasmon lies at 14.93 eV, where that polarisation's ε₁ rises through zero and ε₂, with the free electrons' part, is 0.04.", "Up to 8 eV, the mean ε₂ of the transitions between bands has a local peak of 49 at 1.8 eV. For light polarised across c, the ε₂ of the transitions between bands is already over 1 at 0.3 eV, the lowest energy that is looked at, so no onset is given. A clear window, in which it stays under 1 just above the plasmon, is looked for only where the plasmon lies under 5 eV.", "Between 0.5 and 5 eV, a small sphere of it in water absorbs with its most prominent peak at 1.72 eV, where its cross-section for each volume is 2.6 μm² per μm³ and ε is −36 + 43i for the polarisation that absorbs most. By 5 eV that cross-section has risen further, to 28. The sphere's plasmon needs ε₁ near −3.5 and a small ε₂."]}, "run_times": {"this_property": ["r²SCAN single point with independent-particle optics (12 atoms, 288 k-points, 96 bands, k·p interpolation between the k-points): 2.1 min on 4 vCPUs (AMD EPYC)."]}}